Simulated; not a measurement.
{"formula": "C4N5S3", "space_group": "P-1", "property": "relaxed structure and formation energy", "method": {"name": "r²SCAN+rVV10", "program": "dft", "known_error": "On crystals of molecules or chains in our tests, it missed measured formation enthalpies by 0.07 eV per atom and volumes by 3% on average. Its competing phases and elements may have used any of our builds. Put on one zero, their energies agreed within 0.13 meV per atom in nine of ten, but about one magnetic run in fifty ended in another state."}, "notes": ["A learned potential took the relaxation's first steps, and DFT finished it. No distortion of lower symmetry was looked for, except any that an order of spins or orbitals brings, so the crystal may be unstable against one.", "The hull is built from a list of measured and predicted phases of these elements, in the same method. Most of those were relaxed by a learned potential and then loosely by DFT, which in a few left the potential's cell as it was.", "The cohesive energy is relative to free atoms, and not to free molecules.", "A label such as C1 counts that element's sites, in the structure's order.", "The formation energy is relative to graphite, N₂ molecules and orthorhombic S₈.", "A real form can lie above another if it is made at high pressure or temperature. DFT can also misrank two forms, as r²SCAN puts rutile above anatase, and hcp Co above bcc.", "Its gap is called direct or indirect in the zone of the magnetic cell, which is twice as large as the crystal's primitive cell and folds its bands.", "r²SCAN+rVV10 can choose the wrong magnetic order, or give one to a crystal that really has none."], "caution": "Some of these results are doubtful; see the notes after them.", "structure": {"cell": {"a": 4.275, "b": 8.328, "c": 9.695, "alpha": 70.96, "beta": 88.53, "gamma": 86.51}, "sites": [["C", "2i", 0.0502, 0.0139, 0.2849], ["C", "2i", 0.0765, 0.8607, 0.8461], ["C", "2i", 0.1928, 0.3384, 0.199], ["C", "2i", 0.3138, 0.2138, 0.3311], ["N", "2i", 0.0021, 0.6963, 0.8898], ["N", "2i", 0.0479, 0.1418, 0.6925], ["N", "2i", 0.2473, 0.0522, 0.3745], ["N", "2i", 0.2713, 0.9246, 0.9179], ["N", "2i", 0.4595, 0.504, 0.6828], ["S", "2i", 0.2802, 0.1266, 0.826], ["S", "2i", 0.3289, 0.5378, 0.1708], ["S", "2i", 0.4479, 0.7001, 0.5731]], "relaxed_in": "r²SCAN+rVV10", "before_relaxation": {"source": "a measured one from the Crystallography Open Database", "space_group": "P-1", "cell": {"a": 4.446, "b": 8.407, "c": 9.671, "alpha": 71.34, "beta": 89.28, "gamma": 87.8}, "sites": [["C", "2i", 0.0523, 0.0145, 0.2842], ["C", "2i", 0.0731, 0.8617, 0.8448], ["C", "2i", 0.1934, 0.3358, 0.2], ["C", "2i", 0.3156, 0.2126, 0.3304], ["N", "2i", 0.0002, 0.6981, 0.8884], ["N", "2i", 0.0463, 0.1393, 0.6937], ["N", "2i", 0.2509, 0.0523, 0.3736], ["N", "2i", 0.2673, 0.9256, 0.9154], ["N", "2i", 0.46, 0.5061, 0.6823], ["S", "2i", 0.2786, 0.1246, 0.8248], ["S", "2i", 0.3269, 0.5339, 0.1733], ["S", "2i", 0.4457, 0.7013, 0.5754]]}}, "values": {"formation_energy_eV_per_atom": 0.341, "energy_above_hull_meV_per_atom": 361, "cohesive_energy_eV_per_atom": 5.0, "band_gap_eV": 0.55, "gap_is_direct": false, "least_direct_gap_eV": 0.62, "density_g_per_cm3": 2.18, "volume_Å3_per_atom": 13.57, "magnetic_order": "antiferromagnetic", "kind_of_order_is_decided_in_this_method": true, "net_moment_μB_per_formula_unit": 0.0, "dimensions_of_bonding": 0, "is_polar": false, "nearest_neighbours_Å": {"C–N": 1.32, "N–S": 1.62}, "neighbours": {"C1 and C2": "2 N at 1.34 to 1.35 Å and 1 C at 1.45 Å", "C3 and C4": "1 N at 1.32 Å, 1 C at 1.44 Å (N–C–C 124°) and 1 S at 1.73 Å", "N1 and N3": "2 C at 1.32 to 1.35 Å (114° apart)", "N2 and N4": "1 C at 1.34 Å and 1 S at 1.62 to 1.63 Å (C–N–S 106°)", "N5": "2 S at 1.63 Å (116° apart)", "S1": "2 N at 1.62 and 1.63 Å (101° apart)", "S2 and S3": "1 N at 1.63 Å and 1 C at 1.73 Å (N–S–C 99°)"}, "lowest_mixture_of_other_formulas": [{"formula": "N2", "space_group": "P4_2/mnm", "share_of_atoms": 0.417, "formation_energy_eV_per_atom": -0.047, "structure_is_from": "the Materials Project"}, {"formula": "C", "share_of_atoms": 0.333}, {"formula": "S", "share_of_atoms": 0.25}], "energy_above_that_mixture_meV_per_atom": 361}, "measured": ["Measured at 293 K: a = 4.446 Å, b = 8.407 Å, c = 9.671 Å, α = 71.34°, β = 89.28° and γ = 87.80° (Barclay et al., Journal of the American Chemical Society, 1998; COD 4116668). The relaxed volume is 4.8% smaller. In the measured cell, the relaxed fractional coordinates put every atom within 0.04 Å of its measured place.", "Measured: volume 14.26 Å³/atom (293 K, diffraction).", "Measured: volume 13.91 Å³/atom (293 K, diffraction)."], "notes_on_the_results": {"notes": ["The strongest bonds, judged by their lengths, form separate C₄N₅S₃ groups, and the shortest contact between those is N–S at 2.96 Å.", "Another structure of this formula, in space group P2_1/c, made of separate C₄N₅S₃ molecules whose atoms are bonded differently, lies 63 meV per atom below the crystal. That structure has a formation energy of 0.278 eV per atom and 13.2 Å³ per atom, and is listed with 48 atoms in its primitive cell. On its own mesh of k-points, that structure's gap is 0.4 eV in r²SCAN+rVV10 (a full calculation, which looks between those k-points, may find it up to 1 eV narrower, or closed).", "Where a spin is spread over several atoms, as here, the gap in r²SCAN+rVV10 was typically about half of HSE06's in our tests."]}, "run_times": {"relaxation_and_ground_state": ["The learned potential PET-MAD, first guess at the structure, which DFT may not use (24 atoms): 20 s on 4 vCPUs (AMD EPYC).", "r²SCAN+rVV10 single point, 18 runs (spin-polarised): from 18 s (24 atoms, 36 k-points, light settings) to 70 s (48 atoms, 24 k-points, light settings) on 4 vCPUs, summing to 11 min.", "r²SCAN+rVV10 single point, 11 runs (light settings): from 4 s (24 atoms, 36 k-points) to 24 s (48 atoms, 60 k-points, spin-polarised) on 16 vCPUs (AMD EPYC), summing to 2.3 min.", "r²SCAN+rVV10 single point, 3 runs (48 atoms, spin-polarised, light settings): from 3 s (24 k-points) to 3 s (60 k-points) on one H100 GPU, summing to 9 s.", "r²SCAN+rVV10 relaxation, 4 runs (spin-polarised): from 16 s (24 atoms, 112 k-points, 2 steps) to 80 s (24 atoms, 160 k-points, 2 steps) on 16 vCPUs, summing to 2.9 min.", "r²SCAN+rVV10 relaxation, 2 runs (spin-polarised): 3 s (24 atoms, 63 k-points, 2 steps) and 7 s (48 atoms, 36 k-points, 11 steps) on one H100 GPU.", "r²SCAN+rVV10 single point with band energies, 2 runs (48 atoms, 80 k-points, spin-polarised): 81 s (bands at 84 k-points) and 2.1 min (bands at 155 k-points) on 16 vCPUs (AMD EPYC).", "Together these used 3.1 vCPU-hours and 20 s of an H100."]}}